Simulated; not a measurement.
{"formula": "Ba2Pt3CuGa4", "space_group": "P-4m2", "property": "electric field gradients and quadrupole couplings", "method": {"name": "r²SCAN", "program": "dft", "known_error": "These runs use's own PAW data, which differ from the ground state's."}, "notes": ["The gradients are for atoms at rest. Vzz is the tensor's principal value of largest size. A coupling is the size of eQVzz/h, for the isotope's tabulated quadrupole moment Q (Stone, IAEA, INDC(NDS)-0833, 2021). A site's number counts its element's sites in the structure's order.", "Spin–orbit coupling is left out, which can move the gradients at and beside Pt. In our tests it moved some heavy elements' by next to nothing, and Bi's in Bi₂Se₃ by over half."], "caution": "Some of these results are doubtful; see the notes after them.", "values": {"sites": {"Ba": {"Vzz_1e21_V_per_m2": -1.95, "asymmetry": 0.52, "isotope": "137Ba", "quadrupole_coupling_size_MHz": 11.1, "highest_NQR_line_MHz": 5.81}, "Pt1": {"Vzz_1e21_V_per_m2": 22.7, "asymmetry": 0.0, "Vzz_axis": "along c"}, "Pt2": {"Vzz_1e21_V_per_m2": -11.0, "asymmetry": 0.15, "Vzz_axis": "along c (towards a neighbouring Ga)"}, "Cu": {"Vzz_1e21_V_per_m2": 4.37, "asymmetry": 0.0, "isotope": "63Cu", "quadrupole_coupling_size_MHz": 23.2, "highest_NQR_line_MHz": 11.6}, "Ga1": {"Vzz_1e21_V_per_m2": 0.22, "asymmetry": 0.0, "isotope": "69Ga", "quadrupole_coupling_size_MHz": 0.93, "highest_NQR_line_MHz": 0.465}, "Ga2": {"Vzz_1e21_V_per_m2": -0.82, "asymmetry": 0.0, "isotope": "69Ga", "quadrupole_coupling_size_MHz": 3.39, "highest_NQR_line_MHz": 1.7}, "Ga3": {"Vzz_1e21_V_per_m2": 3.1, "asymmetry": 0.15, "isotope": "69Ga", "quadrupole_coupling_size_MHz": 12.8, "highest_NQR_line_MHz": 6.44}}}, "structure": {"cell": {"a": 4.507, "c": 10.291}, "sites": [["Ba", "2g", 0, 0.5, 0.2457], ["Pt", "1a", 0, 0, 0], ["Pt", "2g", 0, 0.5, 0.6249], ["Cu", "1b", 0.5, 0.5, 0], ["Ga", "1c", 0.5, 0.5, 0.5], ["Ga", "1d", 0, 0, 0.5], ["Ga", "2g", 0, 0.5, 0.8846]], "relaxed_in": "r²SCAN", "starting_structure": "a calculated one from the Alexandria database"}, "ground_state": {"method": "r²SCAN", "program": "dft", "energy_above_hull_meV_per_atom": 48, "magnetic_order": "none"}, "notes_on_the_results": {"notes": ["By Löwdin's projections in the DFT code, Pt1's d orbitals hold 9.07 electrons, and dxy + dx²−y² − (dxz + dyz)/2 − dz² is −0.07, with z along the axis of Vzz; Pt2's d orbitals hold 9.05 electrons, and dxy + dx²−y² − (dxz + dyz)/2 − dz² is −0.03, with z along the axis of Vzz. These counts move charge from anions to cations, so they compare only between sites with like neighbours, and to about 0.03 electron. A positive imbalance makes Vzz more positive, but uneven p orbitals, which aren't counted, often outweigh it.", "The gradient at Pt1 and Pt2 is what is left of large parts that cancel.", "At Ba, Cu, Ga1, Ga2 and Ga3, a coarser mesh of k-points may change the gradient by up to a quarter, or by 0.04 × 10²¹ V/m² where it is small.", "We haven't compared a gradient at Pt1 and Pt2 with measurement, so the known error doesn't cover it."]}, "run_times": {"this_property": ["r²SCAN single point with electric field gradients (10 atoms, 1,960 k-points): 2.1 min on 4 vCPUs (Intel Xeon).", "r²SCAN single point with electric field gradients on a coarser k-mesh as a check (10 atoms, 968 k-points): 2.1 min on 4 vCPUs (Intel Xeon).", "r²SCAN single point (10 atoms, 432 k-points): 64 s on 4 vCPUs (AMD EPYC).", "Together these used 21 vCPU-minutes."]}}